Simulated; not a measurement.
{"formula": "K4MgPu3O12", "space_group": "Im-3m", "property": "effective masses", "method": {"name": "r²SCAN without spin–orbit coupling or phonons, as the bare bands' conductivity masses, averaged over each edge's carriers at 300 K", "program": "The DFT code and BoltzTraP2 26.3.1", "known_error": "We have no test on magnets or on bands as narrow as its electrons', whose masses depend strongly on the functional, and whose real carriers often hop as small polarons."}, "notes": ["The distance to the next band is the least at one k-point, among the states within 0.1 eV of the edge.", "A density-of-states mass is that of one band with both spins which would hold as many carriers.", "The moments are held in their order, which a real crystal may have lost at 300 K. Another order, even of nearly the same energy, can halve or double a heavy mass.", "The calculated cell is nearly 4 copies of a smaller one. That folds the bands, so the next band can be the same one, brought from another wavevector.", "In reality an actinide's 5f bands are much changed by spin–orbit coupling and by correlation, which are left out, so the figures for any edge that is made of them are only a rough guide.", "The remaining notes are on the crystal's structure and ground state.", "A partly filled 5f shell has several states in r²SCAN, and a calculation can end in one that is up to 0.1 eV per atom above the lowest, with another gap and another ranking of the magnetic orders.", "r²SCAN puts the filled 5f levels of plutonium too high and the empty ones too low, so the real gap may be much wider than r²SCAN's, as it was by 1.5 to 2 eV in our tests of three dioxides.", "The ground state's two gaps alone don't show whether spin–orbit coupling has inverted the bands.", "With spin–orbit coupling a gap in r²SCAN is usually too narrow, unless the bands are inverted, so it needn't be nearer the real one than the gap without.", "r²SCAN can choose the wrong magnetic order, or give one to a crystal that really has none."], "caution": "Some of these results are doubtful; see the notes after them.", "values": {"electron_mass_mₑ": 3.3, "electron_density_of_states_mass_mₑ": 9.4, "effective_density_of_conduction_states_at_300_K_per_cm3": 7.3e+20, "distance_to_the_next_conduction_band_of_its_spin_eV": 0.0, "distance_to_the_conduction_bottom_of_the_other_spin_eV": 1.06, "hole_mass_mₑ": 1.3, "hole_density_of_states_mass_mₑ": 1.2, "effective_density_of_valence_states_at_300_K_per_cm3": 3.1e+19, "distance_to_the_next_valence_band_of_its_spin_eV": 0.28, "distance_to_the_valence_top_of_the_other_spin_eV": 1.46}, "structure": {"cell": {"a": 8.371}, "sites": [["K", "8c", 0.25, 0.25, 0.25], ["Mg", "2a", 0, 0, 0], ["Pu", "6b", 0, 0.5, 0.5], ["O", "12d", 0.25, 0, 0.5], ["O", "12e", 0.2667, 0, 0]], "relaxed_in": "r²SCAN", "starting_structure": "a calculated one from the Alexandria database"}, "ground_state": {"method": "r²SCAN", "program": "dft", "energy_above_hull_meV_per_atom": 42, "magnetic_order": "ferromagnetic"}, "notes_on_the_results": {"notes": ["Spin–orbit coupling, which is left out, takes much of r²SCAN's gap, so the real masses may be far from these, and even several times lighter.", "Three bands of one spin meet at the conduction bottom, to within 5 meV.", "The gap of these bands, 0.38 eV, is well under HSE06's, 2.11, so their edges may be other states than the real ones, or have other shapes.", "The remaining notes are on the crystal's structure and ground state.", "The ground state's moments on plutonium are the spins alone, without the orbital moments that spin–orbit coupling brings. The real moments on plutonium, and their order, may be quite different, or they may vanish."]}, "run_times": {"this_property": ["r²SCAN single point with band energies, 7 runs (20 atoms, 256 k-points, spin-polarised): from 25 s (bands at 34 k-points) to 2.1 min (bands at 320 k-points) on 16 vCPUs, summing to 6.6 min.", "BoltzTraP2, band interpolation and Boltzmann transport (20 atoms, 9 bands, 341 irreducible k-points): 14 s on 4 vCPUs (AMD EPYC).", "Together these used 1.8 vCPU-hours."]}}